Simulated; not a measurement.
{"material": "Ir(111) on RuO₂(110) (rutile structure)", "family": "metal films on metallic oxides", "design": {"metal": "Ir(111)", "substrate": "RuO2(110)"}, "interface": "Ir(111) on RuO₂(110) (rutile structure)", "metal_structure": "fcc", "model": "A clean film on a clean face, at 0 K. It is strained to a common cell with at least six of its atoms to a layer, and never to a smaller one or a multiple of that, even where the two lattices match, so it usually meets the face at many different sites. The work of adhesion is the work to part them, or twice the metal's surface energy if that is less. The contact angle follows from it by the Young–Dupré equation.", "method": "r²SCAN+rVV10 with PAW at 450 eV, in the DFT code. The learned potential PET-MAD searched for the face's reconstruction and the film's placing, and DFT relaxed the lowest that it found, with the ceramic's lower half held and the film's outer layers rigid. There is no dipole correction. Each material's crystal and surface energy, and an insulator's band edges, were calculated once beforehand, and aren't among this design's timed runs.", "check_against_measurements": {"summary": "No measurement of wetting was found for these crystals, so the values are unchecked. On insulating oxides and halides, the same method's changes were 0.73 J/m² off, against 0.84 for predicting none.", "properties": {}}, "caution": "Some of these results are doubtful; see the notes after them.", "work_of_adhesion_J_per_m2": 2.09, "work_to_part_J_per_m2": 2.09, "work_to_part_before_sides_relax_J_per_m2": 2.74, "work_to_part_by_PET_MAD_J_per_m2": 1.52, "given_back_as_sides_relax_J_per_m2": {"film": 0.13, "ceramic": 0.52}, "contact_angle_degrees": 106, "metal_surface_energy_J_per_m2": 2.91, "ceramic_surface_energy_mean_of_both_faces_J_per_m2": 1.71, "first_layer_above_highest_ceramic_atom_angstrom": 1.66, "first_layer_to_nearest_ceramic_atom": {"Ir–O": {"least_angstrom": 1.93, "mean_angstrom": 2.53, "film_atoms": 12, "film_atoms_near_the_least": 5, "near_means_within_angstrom": 0.35}, "Ir–Ru": {"least_angstrom": 2.74, "mean_angstrom": 3.1, "film_atoms": 12, "film_atoms_near_the_least": 5, "near_means_within_angstrom": 0.35}}, "in_the_top_angstrom_of_a_cell_of_the_bare_face": "1 O", "area_angstrom2": 78.4, "film_principal_strains": [0.0527, -0.0248], "angle_as_laid_between_film_shortest_in_plane_bond_and_face_shortest_repeat_degrees": 22.1, "k_mesh": [4, 3, 1], "crystals": ["RuO₂ is indexed in P42/mnm, with a = 4.467 Å, c = 3.104 Å, as DFT relaxed it. It started from the Crystallography Open Database's entry 9007541, which PET-MAD relaxed first."], "structure_relaxed_by_PET_MAD": {"cell_angstrom": [[-6.317, 3.104, 0.0], [-6.317, -9.311, 0.0], [0.0, 0.0, 28.048]], "elements": ["O", "O", "O", "O", "Ru", "Ru", "Ru", "Ru", "Ru", "Ru", "Ru", "Ru", "O", "O", "O", "O", "O", "O", "O", "O", "O", "O", "O", "O", "O", "O", "O", "O", "Ru", "Ru", "Ru", "Ru", "Ru", "Ru", "Ru", "Ru", "O", "O", "O", "O", "O", "O", "O", "O", "O", "O", "O", "O", "O", "O", "O", "O", "Ru", "Ru", "Ru", "Ru", "Ru", "Ru", "Ru", "Ru", "O", "O", "O", "O", "O", "O", "O", "O", "O", "O", "O", "O", "Ir", "Ir", "Ir", "Ir", "Ir", "Ir", "Ir", "Ir", "Ir", "Ir", "Ir", "Ir", "Ir", "Ir", "Ir", "Ir", "Ir", "Ir", "Ir", "Ir", "Ir", "Ir", "Ir", "Ir", "Ir", "Ir", "Ir", "Ir", "Ir", "Ir", "Ir", "Ir", "Ir", "Ir", "Ir", "Ir", "Ir", "Ir", "Ir", "Ir", "Ir", "Ir", "Ir", "Ir", "Ir", "Ir", "Ir", "Ir"], "positions_angstrom": [[-9.477, -6.209, 5.5], [-9.477, -3.105, 5.5], [-3.16, -0.001, 5.5], [-3.16, -3.105, 5.5], [-6.318, -6.209, 6.749], [-6.318, -3.105, 6.749], [-0.001, -0.002, 6.749], [-6.318, -0.002, 6.749], [-9.477, -4.657, 6.582], [-3.16, -4.657, 6.582], [-3.16, 1.551, 6.582], [-3.16, -1.553, 6.582], [-11.432, -4.657, 6.62], [-5.114, -4.657, 6.62], [-5.114, 1.55, 6.62], [-5.114, -1.553, 6.62], [-7.522, -4.658, 6.62], [-7.522, -1.554, 6.62], [-7.522, -7.761, 6.62], [-1.205, -1.554, 6.62], [-9.477, -6.208, 7.896], [-9.477, -3.104, 7.896], [-3.159, -0.001, 7.896], [-3.159, -3.104, 7.896], [-6.317, -6.208, 8.608], [-6.317, -3.104, 8.608], [-0.0, -0.0, 8.608], [-6.317, -0.0, 8.608], [-9.476, -6.208, 9.824], [-9.476, -3.104, 9.824], [-3.159, -0.0, 9.824], [-3.159, -3.104, 9.824], [-6.317, -4.656, 9.824], [-6.317, -1.552, 9.824], [-6.317, -7.76, 9.824], [-6.317, 1.552, 9.824], [-8.246, -4.656, 9.824], [-8.246, -1.552, 9.824], [-8.246, -7.76, 9.824], [-1.929, -1.552, 9.824], [-10.705, -4.656, 9.824], [-4.388, -4.656, 9.824], [-4.388, 1.552, 9.824], [-4.388, -1.552, 9.824], [-6.324, -6.202, 11.077], [-6.306, -3.11, 11.087], [0.005, 0.002, 11.099], [-6.31, 0.002, 11.074], [-9.478, -6.219, 11.772], [-9.477, -3.107, 11.722], [-3.164, 0.021, 11.768], [-3.158, -3.119, 11.712], [-6.318, -6.205, 13.041], [-6.33, -3.109, 13.087], [-0.006, 0.006, 13.078], [-6.318, -0.009, 13.04], [-9.472, -4.636, 12.94], [-3.149, -4.663, 12.91], [-3.164, 1.555, 13.033], [-3.17, -1.572, 12.923], [-11.413, -4.633, 13.047], [-5.091, -4.666, 13.042], [-5.118, 1.549, 13.118], [-5.108, -1.568, 13.022], [-7.542, -4.653, 13.031], [-7.533, -1.554, 12.988], [-7.533, -7.756, 13.068], [-1.224, -1.559, 13.068], [-9.479, -6.09, 14.17], [-9.382, -3.042, 14.293], [-3.268, -0.121, 14.18], [-3.088, -3.155, 14.103], [-13.678, -7.348, 15.989], [-17.445, -4.544, 16.076], [-14.726, -4.83, 16.093], [-15.305, -9.584, 15.985], [-18.984, -6.844, 15.914], [-16.335, -6.982, 16.008], [-16.869, -12.094, 15.98], [-20.534, -9.115, 15.796], [-17.992, -9.476, 15.957], [-18.469, -14.38, 15.93], [-22.154, -11.693, 16.043], [-19.471, -11.809, 15.928], [-14.946, -6.441, 18.207], [-12.329, -6.679, 18.194], [-16.008, -3.846, 18.22], [-16.55, -8.712, 18.133], [-13.907, -9.045, 18.153], [-17.617, -6.208, 18.182], [-18.107, -11.114, 18.13], [-15.471, -11.285, 18.138], [-19.192, -8.562, 18.124], [-19.67, -13.387, 18.174], [-17.038, -13.669, 18.157], [-20.745, -10.801, 18.133], [-16.184, -5.44, 20.335], [-13.552, -5.698, 20.335], [-10.92, -5.957, 20.335], [-17.764, -7.767, 20.335], [-15.131, -8.026, 20.335], [-12.499, -8.285, 20.335], [-19.343, -10.095, 20.335], [-16.711, -10.354, 20.335], [-14.078, -10.612, 20.335], [-20.922, -12.423, 20.335], [-18.29, -12.682, 20.335], [-15.658, -12.94, 20.335], [-13.728, -7.336, 22.548], [-17.413, -4.491, 22.548], [-14.78, -4.75, 22.548], [-15.307, -9.664, 22.548], [-18.992, -6.819, 22.548], [-16.36, -7.078, 22.548], [-16.886, -11.992, 22.548], [-20.571, -9.147, 22.548], [-17.939, -9.405, 22.548], [-18.465, -14.32, 22.548], [-22.15, -11.475, 22.548], [-19.518, -11.733, 22.548]]}, "structure_relaxed_by_DFT": {"cell_angstrom": [[-6.317, 3.104, 0.0], [-6.317, -9.311, 0.0], [0.0, 0.0, 28.048]], "elements": ["O", "O", "O", "O", "Ru", "Ru", "Ru", "Ru", "Ru", "Ru", "Ru", "Ru", "O", "O", "O", "O", "O", "O", "O", "O", "O", "O", "O", "O", "O", "O", "O", "O", "Ru", "Ru", "Ru", "Ru", "Ru", "Ru", "Ru", "Ru", "O", "O", "O", "O", "O", "O", "O", "O", "O", "O", "O", "O", "O", "O", "O", "O", "Ru", "Ru", "Ru", "Ru", "Ru", "Ru", "Ru", "Ru", "O", "O", "O", "O", "O", "O", "O", "O", "O", "O", "O", "O", "Ir", "Ir", "Ir", "Ir", "Ir", "Ir", "Ir", "Ir", "Ir", "Ir", "Ir", "Ir", "Ir", "Ir", "Ir", "Ir", "Ir", "Ir", "Ir", "Ir", "Ir", "Ir", "Ir", "Ir", "Ir", "Ir", "Ir", "Ir", "Ir", "Ir", "Ir", "Ir", "Ir", "Ir", "Ir", "Ir", "Ir", "Ir", "Ir", "Ir", "Ir", "Ir", "Ir", "Ir", "Ir", "Ir", "Ir", "Ir"], "positions_angstrom": [[-9.477, -6.209, 5.5], [-9.477, -3.105, 5.5], [-3.16, -0.001, 5.5], [-3.16, -3.105, 5.5], [-6.318, -6.209, 6.749], [-6.318, -3.105, 6.749], [-0.001, -0.002, 6.749], [-6.318, -0.002, 6.749], [-9.477, -4.657, 6.582], [-3.16, -4.657, 6.582], [-3.16, 1.551, 6.582], [-3.16, -1.553, 6.582], [-11.432, -4.657, 6.62], [-5.114, -4.657, 6.62], [-5.114, 1.55, 6.62], [-5.114, -1.553, 6.62], [-7.522, -4.658, 6.62], [-7.522, -1.554, 6.62], [-7.522, -7.761, 6.62], [-1.205, -1.554, 6.62], [-9.477, -6.208, 7.896], [-9.477, -3.104, 7.896], [-3.159, -0.001, 7.896], [-3.159, -3.104, 7.896], [-6.317, -6.208, 8.608], [-6.317, -3.104, 8.608], [-0.0, -0.0, 8.608], [-6.317, -0.0, 8.608], [-9.476, -6.208, 9.824], [-9.476, -3.104, 9.824], [-3.159, 0.0, 9.824], [-3.159, -3.104, 9.824], [-6.317, -4.656, 9.824], [-6.317, -1.552, 9.824], [-6.317, -7.76, 9.824], [-6.317, 1.552, 9.824], [-8.246, -4.656, 9.824], [-8.246, -1.552, 9.824], [-8.246, -7.76, 9.824], [-1.929, -1.552, 9.824], [-10.705, -4.656, 9.824], [-4.388, -4.656, 9.824], [-4.388, 1.552, 9.824], [-4.388, -1.552, 9.824], [-6.324, -6.197, 11.075], [-6.309, -3.112, 11.076], [0.004, 0.001, 11.11], [-6.314, -0.002, 11.073], [-9.488, -6.228, 11.734], [-9.488, -3.107, 11.687], [-3.16, 0.024, 11.736], [-3.154, -3.11, 11.679], [-6.318, -6.196, 13.083], [-6.329, -3.11, 13.095], [-0.012, 0.017, 13.128], [-6.32, -0.035, 13.097], [-9.478, -4.632, 12.885], [-3.153, -4.661, 12.856], [-3.165, 1.558, 12.977], [-3.168, -1.577, 12.876], [-11.403, -4.622, 13.034], [-5.077, -4.665, 13.014], [-5.114, 1.543, 13.171], [-5.092, -1.577, 12.963], [-7.56, -4.642, 12.993], [-7.552, -1.566, 12.94], [-7.547, -7.748, 13.05], [-1.227, -1.567, 13.125], [-9.495, -6.096, 14.089], [-9.396, -3.049, 14.2], [-3.261, -0.112, 14.104], [-3.109, -3.157, 14.034], [-13.688, -7.346, 15.851], [-17.443, -4.554, 15.914], [-14.745, -4.827, 15.954], [-15.323, -9.624, 15.902], [-18.983, -6.832, 15.774], [-16.336, -7.006, 15.91], [-16.867, -12.075, 15.883], [-20.541, -9.111, 15.726], [-18.007, -9.452, 15.825], [-18.47, -14.415, 15.816], [-22.148, -11.696, 15.944], [-19.465, -11.84, 15.8], [-14.957, -6.428, 18.071], [-12.33, -6.662, 18.042], [-16.011, -3.847, 18.08], [-16.548, -8.702, 18.006], [-13.911, -9.004, 18.017], [-17.607, -6.167, 18.05], [-18.111, -11.088, 17.991], [-15.482, -11.294, 18.018], [-19.186, -8.522, 17.995], [-19.675, -13.369, 18.031], [-17.035, -13.654, 18.029], [-20.74, -10.784, 17.995], [-16.181, -5.422, 20.196], [-13.549, -5.68, 20.196], [-10.917, -5.939, 20.196], [-17.761, -7.749, 20.196], [-15.128, -8.008, 20.196], [-12.496, -8.267, 20.196], [-19.34, -10.077, 20.196], [-16.708, -10.336, 20.196], [-14.076, -10.594, 20.196], [-20.919, -12.405, 20.196], [-18.287, -12.664, 20.196], [-15.655, -12.922, 20.196], [-13.725, -7.318, 22.41], [-17.41, -4.473, 22.41], [-14.778, -4.732, 22.41], [-15.304, -9.646, 22.41], [-18.989, -6.801, 22.41], [-16.357, -7.06, 22.41], [-16.883, -11.974, 22.41], [-20.568, -9.129, 22.41], [-17.936, -9.387, 22.41], [-18.462, -14.302, 22.41], [-22.148, -11.457, 22.41], [-19.515, -11.715, 22.41]]}, "notes_on_the_results": {"known_limit": "There is no Hubbard U, and no spin unless the metal is a magnet, so the oxide's metal ions at the cut face may be poorly described. "}, "run_times": ["search of a film's placings with PET-MAD (120 atoms): 80 s on 16 vCPUs (AMD EPYC).", "r²SCAN+rVV10 relaxation of a slab, 5 runs (48 to 120 atoms): 36 to 457 s each on 16 vCPUs (AMD EPYC, Intel Xeon)."]}